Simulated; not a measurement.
{"series": "MoOF4* + Al* → MoOF3* + AlF* on Mo(110)", "what_changes": "the layer that covers the face", "about": "These values are gathered from the members' own records, and the series may have further members that aren't given here. A pair of members is compared in the methods that have both. The methods disagree on it if two put it in opposite orders, each by more than any stated margin, and it's otherwise too close to tell if one is within that margin. Signs are counted likewise. A percentage is null where the mean size is within the margin. Agreement between methods doesn't show that they're right.", "quantities": [{"quantity": "the top above the reactants, in eV", "methods_and_checks": ["Plane-wave PAW DFT. rev-vdW-DF2 made the structures and vibrations, from starts that learned potentials proposed, and r²SCAN+rVV10, optB88-vdW and RPBE are single points on those structures. optB88-vdW is close kin to rev-vdW-DF2, so their agreement shows little. RPBE has no dispersion, so it binds large fragments too weakly, to the slab and to each other. A star marks what is adsorbed. Energies are electronic, with no zero-point energy unless they say so. PET-MAD ran with D3 dispersion. A covered cell keeps its whole layer, and no barrier to getting through that is counted. Against 15 barriers of small molecules on Ru, Rh, Ir and NiAl, derived from measurements (three are those of functionals that match molecular beams, one of them RPBE), the mean absolute error was 0.41 eV (46% of the mean size) in rev-vdW-DF2, 0.50 (55%) in r²SCAN+rVV10, 0.35 (39%) in optB88-vdW and 0.16 (18%) in RPBE. On average rev-vdW-DF2 put the 7 from the gas 0.56 eV (77%) too low, the 5 splittings on the surface 0.29 eV (31%) too low and the 3 recombinations 0.28 eV (22%) too high. In rev-vdW-DF2, 29 differences between them of over 0.2 eV (0.87 on average) were 58% off, and 86% had the right sign. So rev-vdW-DF2 missed our pass mark (0.2 eV and 25%, with differences under 50% off and 85% right in sign). RPBE met it. Trends between faces are barely tested. No measured case had a halogen, a precursor or a large ligand, or was on Mo or a silicide. That check is of clean faces. Among spectators only two values were checked, water's binding among O on Ru and CO's barrier to burning among O on Rh (with 0.44 of a layer, against the measured 0.5), and the mean absolute error was 0.18 eV (20% of the mean size) in rev-vdW-DF2, 0.33 (37%) in r²SCAN+rVV10, 0.18 (21%) in optB88-vdW and 0.27 (30%) in RPBE. These are too few for a pass."], "members": [{"member": "none", "rev-vdW-DF2": 0.19, "r²SCAN+rVV10": 0.26, "optB88-vdW": 0.19, "RPBE": 0.25}, {"member": "Al*, 16 in the cell, or 14.3 a nm²", "note": "Its own record lists doubts.", "rev-vdW-DF2": 0.55, "r²SCAN+rVV10": 1.03, "optB88-vdW": 0.62, "RPBE": 0.61}], "agreement": {"margin": 0.05, "all methods but RPBE": {"on_each_member's_sign": {"agree": 2, "disagree": 0}, "on_each_pair's_order": {"agree": 1, "disagree": 0}}, "all methods": {"on_each_member's_sign": {"agree": 2, "disagree": 0}, "on_each_pair's_order": {"agree": 1, "disagree": 0}}, "r²SCAN+rVV10 against rev-vdW-DF2": {"on_each_member's_sign": {"agree": 2, "disagree": 0}, "on_each_pair's_order": {"agree": 1, "disagree": 0}, "mean_difference": 0.275, "mean_absolute_difference_as_percent_of_the_mean_size": 74.3, "mean_absolute_difference_in_changes_between_members_as_percent_of_their_mean_size": 113.9}, "optB88-vdW against rev-vdW-DF2": {"on_each_member's_sign": {"agree": 2, "disagree": 0}, "on_each_pair's_order": {"agree": 1, "disagree": 0}, "mean_difference": 0.035, "mean_absolute_difference_as_percent_of_the_mean_size": 9.5, "mean_absolute_difference_in_changes_between_members_as_percent_of_their_mean_size": 19.4}, "RPBE against rev-vdW-DF2": {"on_each_member's_sign": {"agree": 2, "disagree": 0}, "on_each_pair's_order": {"agree": 1, "disagree": 0}, "mean_difference": 0.06, "mean_absolute_difference_as_percent_of_the_mean_size": 16.2, "mean_absolute_difference_in_changes_between_members_as_percent_of_their_mean_size": 0.0}}}]}